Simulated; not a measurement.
{"formula": "NH4K5Zn4Sn5S17", "space_group": "I-4m2", "property": "surface energy and band edges", "of": {"face": "(1 0 1)", "terminations": ["K, with Sn at 0.37 Å, 2 S at 0.59 Å, S at 1.77 Å, 2 K (out of NHK2) at 2.04 Å, Zn2S2 at 2.74 Å and S at 3.53 Å beneath it as cut", "H, with NH (out of NHK2) at 0.95 Å, 2 H at 1.46 Å and 2 S at 3.44 Å beneath it as cut"]}, "method": {"name": "r²SCAN+rVV10 on a slab", "program": "dft"}, "notes": ["The cut isn't flat, but goes round some atoms.", "The cut breaks 8.7 K–S (3.13 to 3.98 Å) and 0.9 Sn–S (2.47 Å) bonds per nm², for the two new faces together.", "The slab's two sides differ, so its energy and stress are their means, and any pair of numbers is in the order of the terminations.", "The slab is bare and stoichiometric. A learned potential (PET-OMat) chose its cut.", "The values leave out spin–orbit coupling.", "The remaining notes are on the crystal's structure and ground state.", "The gap in r²SCAN+rVV10 is typically 20 to 30% too narrow, by our tests."], "caution": "Some of these results are doubtful; see the notes after them.", "structure": {"cell": {"a": 13.813, "c": 9.343}, "sites": [["K", "2a", 0, 0, 0], ["K", "8g", 0.2636, 0.2636, 0], ["Zn", "8i", 0.1386, 0, 0.3583], ["Sn", "2c", 0, 0.5, 0.25], ["Sn", "8i", 0.224, 0, 0.7285], ["N", "2d", 0, 0.5, 0.75], ["H", "8i", 0.44, 0, 0.1855], ["S", "2b", 0, 0, 0.5], ["S", "8i", 0.2825, 0, 0.4886], ["S", "8i", 0.3585, 0, 0.9022], ["S", "16j", 0.1363, 0.1428, 0.7872]], "relaxed_in": "r²SCAN+rVV10", "starting_structure": "a measured one from the Crystallography Open Database", "slab": {"atoms": 108, "thickness_A": 23.2, "surface_cell": {"a": 10.83, "b": 10.83, "gamma": 79.3}}}, "values": {"mean_surface_energy_J_per_m2": null, "ionisation_energy_eV": null, "electron_affinity_eV": null}, "ground_state": {"method": "r²SCAN+rVV10", "program": "dft", "energy_above_hull_meV_per_atom": 17, "magnetic_order": "none"}, "notes_on_the_results": {"notes": ["As cut, the slab has an electric field inside, from a polar cut or from charge that passes between its sides, and it wasn't relaxed. Another termination of this face needn't have one. Such a field tilts a slab's levels, and makes its energy depend on its thickness. So its figures are unreliable, and none is given as a value."], "on_the_method": {"known_error": "None applies, since it gives no value."}}, "run_times": {"this_property": ["The learned potential PET-OMat, first guess at the structure, which DFT may not use (36 atoms): 12 s on 4 vCPUs (AMD EPYC).", "The learned potential PET-OMat, screening and relaxations of candidate slabs, 5 runs: from 1.9 min (at most 128 atoms, 1 face) to 15 min (at most 128 atoms, 9 faces) on 16 vCPUs, summing to 39 min.", "r²SCAN+rVV10 single point, 17 runs: from 20 s (36 atoms, 24 k-points) to 6.5 min (108 atoms, 25 k-points, cell with vacuum) on 16 vCPUs, summing to 45 min.", "r²SCAN+rVV10 single point, 2 runs (36 atoms): 74 s (16 k-points) and 87 s (18 k-points) on 4 vCPUs (Intel Xeon).", "r²SCAN+rVV10 single point (180 atoms, 15 k-points, cell with vacuum): 9.2 min on 32 vCPUs (Intel Xeon).", "r²SCAN+rVV10 relaxation in a fixed cell, 5 runs (cell with vacuum): from 66 s (108 atoms, 4 k-points, 7 steps) to 9.0 min (108 atoms, 16 k-points, 14 steps) on 16 vCPUs, summing to 16 min.", "r²SCAN+rVV10 single point with band energies, 3 runs: from 24 s (36 atoms, 3×3×3 k-mesh, bands at 1 k-point) to 7.9 min (108 atoms, 30 k-points, bands at 14 k-points, cell with vacuum) on 16 vCPUs, summing to 14 min.", "HSE06 single point with band energies (36 atoms, 3×3×3 k-mesh, bands at 2 k-points): 81 s on 32 vCPUs (Intel Xeon).", "HSE06 single point (72 atoms, 2 k-points, cell with vacuum): 61 s on 16 vCPUs (AMD EPYC).", "Together these used 36 vCPU-hours.", "These runs were for 5 cuts of its faces together."]}}